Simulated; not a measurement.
{"formula": "KFe(SO4)2·H2O", "space_group": "P2_1/m", "property": "lattice thermal conductivity", "of": {"temperature_K": 600}, "method": {"name": "the phonons' Boltzmann equation with three-phonon, four-phonon and isotope scattering but none by spins, and wave-like tunnelling between branches, on forces from r²SCAN+U", "program": "The DFT code, phono3py 4.13 and FourPhonon 1.3, with our own scripts for the force constants", "known_error": "In our tests near 300 K, some in PBEsol, crystals that were too anharmonic for this method or had imaginary modes came out at 0.3 to 4 times the measured value."}, "notes": ["An element's sites are numbered in the order in which the structure lists them.", "Wavevectors q are in the reciprocal axes of the conventional cell.", "The remaining notes are on the crystal's structure and ground state.", "In our tests on oxides, the gap in r²SCAN with a U missed measured ones by 0.5 eV on average, and was about as often too wide as too narrow.", "r²SCAN+U can choose the wrong magnetic order, or give one to a crystal that really has none."], "caution": "Some of these results are doubtful; see the notes after them.", "structure": {"cell": {"a": 7.928, "b": 5.149, "c": 9.082, "beta": 102.76}, "sites": [["K", "2e", 0.0758, 0.25, 0.2151], ["Fe", "2e", 0.5892, 0.25, 0.2255], ["H", "4f", 0.3279, 0.596, 0.5001], ["S", "2e", 0.163, 0.25, 0.6553], ["S", "2e", 0.6567, 0.25, 0.8819], ["O", "2e", 0.2402, 0.25, 0.5226], ["O", "2e", 0.5604, 0.25, 0.0042], ["O", "2e", 0.6096, 0.25, 0.4542], ["O", "2e", 0.8426, 0.25, 0.9362], ["O", "2e", 0.9757, 0.25, 0.6216], ["O", "4f", 0.226, 0.0164, 0.7519], ["O", "4f", 0.3973, 0.5158, 0.2142]], "relaxed_in": "r²SCAN+U (U = 2.5 eV on Fe)", "starting_structure": "a measured one from the Crystallography Open Database"}, "values": {"conductivity_W_per_m_K": null}, "ground_state": {"method": "r²SCAN+U", "program": "dft", "energy_above_hull_meV_per_atom": 0, "magnetic_order": "antiferromagnetic"}, "notes_on_the_results": {"notes": ["The conductivity isn't settled, since at 600 K the calculated widths of its phonons are on average 46.5% of their frequencies, counting none as over 100%, and we trust this perturbation theory only up to 8%. Without four-phonon scattering, whose calculated rates are unsure once they are so high, the mean width would be 9.1%. The fitted force constants give no imaginary phonon.", "The solution itself came to 1.45 W/(m K), as a mean over directions. That and the figures below may be far off, and count as no values. In our tests, crystals that were too anharmonic mostly came out at 0.4 to 0.9 times their measured conductivities, but CuI at 4 times. The force constants were fitted to the forces in 36 randomly displaced supercells, with Born charges found by perturbation theory with PBEsol+U, on the crystal as relaxed in that, with a U of 3.5 eV on Fe.", "By direction, the solution came to 1.13 W/(m K) along a, 2.14 along b and 0.97 along c, and its principal values are 0.84, 1.38 and 2.14. The lowest lies 30° from c.", "The forces are those of the antiferromagnetic state that was calculated, at 0 K. Its spins then have less symmetry than the crystal, so the fit averages the force constants over their domains, and misses the harmonic forces by 0.2%. Heat that the spins carry is left out, and so is their scattering of phonons. That scattering would lower the lattice's part, above all where the spins are disordered. In our test at 300 K, MnF₂, MnO and MnTe, and NiO and Fe₂O₃ with a U, came out at 0.7 to 1.4 times their measured conductivities, but Cr₂O₃ at 3.4 times.", "The heat capacity is 2.80 MJ/(m³ K). In displacements as large as classical thermal motion's, the cubic forces are 20% of the harmonic ones. The strongest bonds set that figure, which says little of a loosely held atom. Over all the modes, most of which carry little heat, the phonons' widths are on average 46.5% of their frequencies, and would be 9.1% without four-phonon scattering. Four-phonon collisions make 54% of the scattering of those that carry the heat.", "Half of the heat is carried by phonons below 57 cm⁻¹, and nine tenths below 1023, in a spectrum that reaches 3586 and whose widest gap runs from 1580 to 3505. Half is carried by free paths of over 0.76 nm, in modes that hold 0.87% of the heat capacity. Half is carried by phonons that are faster than 2.3 km/s, and half by those that live longer than 0.34 ps. These medians follow whichever modes still carry the heat, so more scattering can raise them. Those figures are of the mean over directions. In the worst one, half of the heat is carried by modes that hold 0.14% of the heat capacity, and the carriers' velocities have a median component that way of 1.8 km/s, and their lifetimes a median of 1.1 ps. In the best, those are 2.4%, 1.7 km/s and 0.17 ps.", "By frequency, in steps of 200 cm⁻¹ from zero, the shares of the heat are 76, 8, 2, 1, 2 and 9%, with 2% above 1200. By branch, counted from the lowest at each wavevector, the first 6 carry 19, 21, 11, 5, 4 and 3%, and the other 84 together 37%.", "These are the 8 modes with the largest shares of the heat on this mesh of 175 wavevectors, each with its number of equivalent wavevectors, its frequency, speed and lifetime, and their joint share: branch 1 at q = (0, 0, 1/5), ×2, 16 cm⁻¹, 2.5 km/s, 5.8 ps, 5.6%; branch 2 at q = (1/5, 0, 0), ×2, 24 cm⁻¹, 2.8 km/s, 2.5 ps, 3.7%; branch 3 at q = (0, 0, 1/5), ×2, 32 cm⁻¹, 4.3 km/s, 1.2 ps, 3.6%; branch 3 at q = (1/5, 0, 0), ×2, 36 cm⁻¹, 3.9 km/s, 1.1 ps, 3.1%; branch 2 at q = (0, 1/7, 1/5), ×4, 37 cm⁻¹, 2.6 km/s, 1.2 ps, 2.8%; branch 2 at q = (1/5, 0, −1/5), ×2, 21 cm⁻¹, 2.0 km/s, 3.9 ps, 2.8%; branch 1 at q = (1/5, 1/7, 0), ×4, 32 cm⁻¹, 2.5 km/s, 1.1 ps, 2.2%; branch 4 at q = (1/5, 1/7, −1/5), ×4, 63 cm⁻¹, 4.1 km/s, 0.34 ps, 1.8%. The modes nearest Γ also stand for the longer waves that the mesh misses, so their shares, and those of the lowest frequencies, depend on the mesh. The four-phonon rates are sampled at random, so the lifetime and share of a mode that is scattered mostly that way can be far off.", "It would be 21% higher without four-phonon scattering, the same with one isotope of each element, and the same by relaxation times, which treat every collision as resisting the flow. Tunnelling between modes gives 91% of it, or 1.3 W/(m K), which is left out of the shares of the heat above. In grains of 100 nm, whose walls scatter every phonon, it is 1.45 W/(m K), or 100% as much. That includes 1.3 W/(m K) of tunnelling, which was calculated again with the walls' scattering added to the modes' widths. Of the heat in those grains, tunnelling aside, half is carried below 59 cm⁻¹ and nine tenths below 1025, and the lowest three branches carry 50%. With tunnelling, the conductivity within such a grain is 1.13 W/(m K) along a, 2.14 along b and 0.96 along c. Tunnelling isn't calculated again for the mean values without four-phonon scattering and with one isotope of each element, but is held at 1.3 W/(m K).", "By the fitted force constants, the lowest optical mode at Γ is 48 cm⁻¹, with 77% of its kinetic energy on O (43% on O6 and 11% on O3); and the lowest mode of the waves that double the cell, at q = (1/2, 0, 1/2), is 32 cm⁻¹, moving the atoms mostly along b, with 57% of its kinetic energy on O (20% on O6), 19% on S (12% on S1) and 17% on Fe. Under 40 cm⁻¹ the fit can be off by tens of cm⁻¹, and can hide a weak instability. A mode can be low because its atoms are heavy, so these shares needn't show which atom is held most loosely.", "At 600 K its phonons are strongly damped. Heat then also shifts their frequencies, which is left out, and can change the value by a third or more. The widths and the four-phonon share may be too high, and the conductivity too low, since the crystal has stiff bonds, with phonons up to 3586 cm⁻¹, and where such bonds swing, as in a molecular ion, this method can overstate four-phonon scattering. Hydrogen's zero-point motion is large, and its effect on the force constants is left out. In our test, r²SCAN gave LiH 1.5 times its measured conductivity, and NaH 3 times a pressed pellet's.", "A separate calculation of its harmonic spectrum, by frozen waves, found no imaginary mode at its own wavevectors."]}, "run_times": {"this_property": ["Drawing of randomly displaced supercells: 5 s on 4 vCPUs (AMD EPYC).", "r²SCAN+U single point, 40 runs (spin-polarised): from 13 s (180 atoms, 1 k-point) to 6.8 min (300 atoms, 4 k-points) on 16 vCPUs, summing to 47 min.", "PBEsol+U single point, 2 runs (60 atoms, spin-polarised): 9 s (16 k-points) and 29 s (60 k-points) on 16 vCPUs (AMD EPYC).", "PBEsol+U relaxation (60 atoms, 16 k-points, spin-polarised, 9 steps): 40 s on 16 vCPUs (AMD EPYC).", "PBEsol+U single point with band energies, 2 runs (60 atoms, 60 k-points, spin-polarised): 66 s (bands at 69 k-points) and 67 s (bands at 38 k-points) on 16 vCPUs (AMD EPYC).", "PBEsol+U DFPT permittivity and Born charges with their ground state (60 atoms, 24 k-points, further k-points of its own for the field's response, spin-polarised): 2.3 min on 16 vCPUs (AMD EPYC).", "phono3py and FourPhonon, phonon Boltzmann transport with three-phonon scattering and randomly sampled four-phonon processes, after a fit of force constants to given forces (30 atoms, 175 three-phonon q-points): 8.9 min on 16 vCPUs (Intel Xeon).", "Together these used 17 vCPU-hours."]}}